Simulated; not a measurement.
{"formula": "Ba4AgAu2", "space_group": "Pnma", "property": "relaxed structure and formation energy", "method": {"name": "r²SCAN", "program": "dft", "known_error": "On alloys and other crystals with few anions or none in our tests, it missed measured formation enthalpies by 0.05 eV per atom and volumes by 1.5% on average. Its competing phases and elements may have used any of our builds. Put on one zero, their energies agreed within 0.13 meV per atom in nine of ten, but about one magnetic run in fifty ended in another state."}, "notes": ["A learned potential took the relaxation's first steps, and DFT finished it. No distortion of lower symmetry was looked for, except any that an order of spins or orbitals brings, so the crystal may be unstable against one.", "The values with spin–orbit coupling rest on a further run, with no atom moved. All the others leave it out.", "The hull is built from a list of measured and predicted phases of these elements, in the same method. Most of those were relaxed by a learned potential and then loosely by DFT, which in a few left the potential's cell as it was.", "In our tests the cohesive energies of 22 transition metals missed by 0.4 eV per atom on average, and a compound carries its elements' errors in proportion.", "The states at the Fermi level are averaged over about 0.1 eV.", "A label such as Ba1 counts that element's sites, in the structure's order.", "The formation energy is relative to bcc Ba, fcc Ag and fcc Au.", "Our list of phases has no other structure of this formula, so none was compared."], "values": {"formation_energy_eV_per_atom": -0.519, "energy_above_hull_meV_per_atom": 26, "cohesive_energy_eV_per_atom": 3.07, "band_gap_eV": 0.0, "states_at_fermi_level_per_eV_per_atom": 0.59, "unenhanced_sommerfeld_coefficient_mJ_per_K2_per_mol_of_atoms": 1.4, "density_g_per_cm3": 6.01, "volume_Å3_per_atom": 41.52, "magnetic_order": "none", "formation_energy_with_spin_orbit_eV_per_atom": -0.515, "band_gap_with_spin_orbit_eV": 0.0, "states_at_fermi_level_with_spin_orbit_per_eV_per_atom": 0.62, "dimensions_of_bonding": 3, "is_polar": false, "nearest_neighbours_Å": {"Ba–Au": 3.27, "Ba–Ag": 3.51}, "neighbours": {"Ba1": "4 Au (2 at 3.27, 1 at 3.36 and 1 at 3.37 Å)", "Ba2 and Ba3": "3 Au at 3.28 to 3.31 Å and 2 Ag at 3.53 to 3.62 Å", "Ba4": "2 Au at 3.27 Å and 3 Ag (2 at 3.51 and 1 at 3.59 Å)", "Ag": "7 Ba at 3.51 to 3.62 Å", "Au1 and Au2": "6 Ba at 3.27 to 3.37 Å [octahedron, angles 84 to 99°]"}, "lowest_mixture_of_other_formulas": [{"formula": "Ba3Au2", "space_group": "R-3", "share_of_atoms": 0.714, "formation_energy_eV_per_atom": -0.657, "structure_is_from": "the Materials Project"}, {"formula": "BaAg", "space_group": "Pnma", "share_of_atoms": 0.286, "formation_energy_eV_per_atom": -0.267, "structure_is_from": "the Materials Project"}], "energy_above_that_mixture_meV_per_atom": 26}, "structure": {"cell": {"a": 15.717, "b": 4.663, "c": 15.863}, "sites": [["Ba", "4c", 0.0303, 0.25, 0.1223], ["Ba", "4c", 0.2125, 0.25, 0.7441], ["Ba", "4c", 0.2551, 0.25, 0.4774], ["Ba", "4c", 0.4658, 0.25, 0.8845], ["Ag", "4c", 0.3693, 0.25, 0.0898], ["Au", "4c", 0.1076, 0.25, 0.925], ["Au", "4c", 0.1508, 0.25, 0.2981]], "relaxed_in": "r²SCAN", "before_relaxation": {"source": "a calculated one from the Alexandria database", "space_group": "Pnma", "cell": {"a": 15.789, "b": 4.716, "c": 15.999}, "sites": [["Ba", "4c", 0.0314, 0.25, 0.1221], ["Ba", "4c", 0.2126, 0.25, 0.7441], ["Ba", "4c", 0.255, 0.25, 0.477], ["Ba", "4c", 0.4661, 0.25, 0.8859], ["Ag", "4c", 0.3678, 0.25, 0.09], ["Au", "4c", 0.1071, 0.25, 0.9243], ["Au", "4c", 0.15, 0.25, 0.2981]]}}, "notes_on_the_results": {"notes": ["No lower state came from starting with parallel spins."]}, "run_times": {"relaxation_and_ground_state": ["The learned potential PET-MAD, first guess at the structure, which DFT may not use (28 atoms): 13 s on 4 vCPUs (AMD EPYC).", "r²SCAN single point (28 atoms, 8 k-points, spin-polarised): 78 s on 4 vCPUs (Intel Xeon).", "r²SCAN single point, 3 runs (28 atoms, 32 k-points, light settings): from 8 s to 47 s (spin-polarised) on 16 vCPUs, summing to 95 s.", "r²SCAN relaxation, 2 runs (28 atoms): 65 s (96 k-points, 3 steps) and 73 s (32 k-points, 5 steps) on 16 vCPUs (Intel Xeon).", "r²SCAN single point with band energies (28 atoms, 40 k-points, bands at 74 k-points): 1.9 min on 16 vCPUs (Intel Xeon).", "r²SCAN single point with density of states (28 atoms, 24 k-points, 192-point k-mesh for the density of states): 58 s on 16 vCPUs (Intel Xeon).", "r²SCAN+SOC single point with density of states (28 atoms, 24 k-points, 192-point k-mesh for the density of states): 96 s on 16 vCPUs (AMD EPYC).", "Together these used 2.3 vCPU-hours."]}}